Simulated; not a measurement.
{"formula": "Sc5CuAg4", "space_group": "P4/mmm", "property": "orbital make-up of the electronic states", "method": {"name": "r²SCAN, with Löwdin's projections of the states", "program": "our DFT code", "known_error": "In our tests on 61 crystals, our DFT code and VASP agreed within 0.05 eV on a centre and 1 point on a share nine times in ten, but another choice of orbitals often changes a share by 10 to 60% of itself, and typically moves a centre by 0.1 eV, or by 0.3 for an early metal's d and 0.7 for a metal's p."}, "notes": ["Our DFT code projects the states on free atoms' orbitals, made orthogonal by Löwdin's method, and our own script averages over energy, so counts and shares are approximate.", "A shell's centre is the mean energy of the middle 80% of its filled states, over all its element's atoms, and its marks are the means around their 10% and 90% points. Its count includes its share of the bonds, so a formally empty shell has one too.", "Energies are from the Fermi level, and states are counted down to −12 eV, or −17 for Sc 3d. A shell may have gaps between its marks, so its centre is a mean and needn't be a level. Weight in a distant band can pull a mark far out, and the centre too.", "Densities of states are of both spins, and are converged to about 5%, except beside narrow peaks and in dips. Those at the Fermi level are averaged over about 0.1 eV, so beside a steep edge they take in its tail.", "The rest of the states lies in shells that aren't named, such as most elements' outer s, or in no orbital, as between the atoms. Most metals' empty p shells aren't projected on, so their neighbours' counts and shares take in part of that weight.", "The d shell of Sc is wide enough to take in part of the neighbours' states, so its weight in the filled states and at the Fermi level can be too high."], "structure": {"cell": {"a": 3.368, "c": 17.033}, "sites": [["Sc", "1a", 0, 0, 0], ["Sc", "2g", 0, 0, 0.2043], ["Sc", "2g", 0, 0, 0.4092], ["Cu", "1d", 0.5, 0.5, 0.5], ["Ag", "2h", 0.5, 0.5, 0.1022], ["Ag", "2h", 0.5, 0.5, 0.3061]], "relaxed_in": "r²SCAN", "starting_structure": "a calculated one from the Alexandria database"}, "values": {"filled_shells": {"Sc 3d": {"electrons_per_atom": 1.9, "centre_eV": -1.76, "lower_mark_eV": -5.2, "upper_mark_eV": -0.2}, "Cu 3d": {"electrons_per_atom": 9.7, "centre_eV": -3.25, "lower_mark_eV": -3.7, "upper_mark_eV": -2.7}, "Ag 4d": {"electrons_per_atom": 9.7, "centre_eV": -5.39, "lower_mark_eV": -5.9, "upper_mark_eV": -4.7}}, "states_at_the_fermi_level_per_eV_per_atom": 0.68, "mean_states_per_eV_per_atom_in_ranges_from_the_fermi_level": {"−1.5 to 0 eV": 0.59, "−0.3 to 0 eV": 0.66, "0 to 0.3 eV": 0.75, "0 to 1.5 eV": 1.09}, "shares_at_the_fermi_level_percent": {"Sc 3d": 65, "Ag 4d": 4, "Cu 3d": 2, "the rest": 30}, "states_at_the_fermi_level_per_eV_per_atom_of_its_element": {"Sc 3d": 0.88, "Cu 3d": 0.11, "Ag 4d": 0.062}}, "ground_state": {"method": "r²SCAN", "program": "our DFT code", "energy_above_hull_meV_per_atom": 4, "magnetic_order": "none"}, "notes_on_the_results": {"notes": ["Within 1.5 eV of the Fermi level the density of states, per eV and atom and averaged over about 0.1 eV, is highest (2.07) at +0.60 eV. It stays above half of that from +0.33 to +0.72 eV. Within 1.5 eV of the Fermi level it is lowest (0.25) at the lower end of that range."]}, "run_times": {"this_property": ["Our DFT code, r²SCAN single point with density of states (10 atoms, 363 k-points, 1,600-point k-mesh for the density of states): 21 s on 16 vCPUs (AMD EPYC)."]}}